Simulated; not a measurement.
{"formula": "K3Sc(PO4)2", "space_group": "P-3", "property": "spin–orbit splittings at the band edges", "method": {"name": "r²SCAN with spin–orbit coupling", "program": "dft", "known_error": "In our tests on 11 semiconductors with no atom heavier than tellurium, r²SCAN's split-off energies were typically 5% under the measured ones (in Carrier and Wei, arXiv:cond-mat/0403409), while its gaps are usually too narrow, and its spin splittings have had only one test against measurement (Sakano et al., arXiv:1205.3005)."}, "notes": ["The bands, and so the gap, were made self-consistent with spin–orbit coupling, with no atom moved.", "The crystal has an inversion, which with time reversal keeps every level twofold, so no band's spins are split.", "The remaining notes are on the crystal's structure and ground state.", "The gap in r²SCAN is typically 20 to 30% too narrow, by our tests."], "values": {"r²SCAN_gap_without_the_coupling_eV": 4.97, "r²SCAN_gap_with_the_coupling_eV": 4.96, "valence_top_at": "A", "conduction_bottom_at": "Γ", "valence_spin_splitting_meV": 0, "valence_spin_splitting_coefficient_α_eV_Å": 0, "conduction_spin_splitting_meV": 0, "conduction_spin_splitting_coefficient_α_eV_Å": 0}, "structure": {"cell": {"a": 9.456, "c": 7.57}, "sites": [["K", "1a", 0, 0, 0], ["K", "2d", "1/3", "2/3", 0.0074], ["K", "6g", 0.0018, 0.3345, 0.2561], ["Sc", "1b", 0, 0, 0.5], ["Sc", "2d", "1/3", "2/3", 0.5321], ["P", "6g", 0.0119, 0.672, 0.273], ["O", "6g", 0.0069, 0.1832, 0.6603], ["O", "6g", 0.0657, 0.6996, 0.082], ["O", "6g", 0.1444, 0.6624, 0.3861], ["O", "6g", 0.1535, 0.4878, 0.7017]], "relaxed_in": "r²SCAN", "starting_structure": "a measured one from the Crystallography Open Database"}, "ground_state": {"method": "r²SCAN", "program": "dft", "energy_above_hull_meV_per_atom": 0, "magnetic_order": "none"}, "notes_on_the_results": {"notes": ["Without the coupling, neither edge is a threefold level that lies clear of the other bands, so no split-off energy is given."]}, "run_times": {"this_property": ["r²SCAN+SOC single point with band energies (42 atoms, 18 k-points, with a search for the band edges over many further k-points): 31 s on 16 vCPUs (AMD EPYC)."]}}